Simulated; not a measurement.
{"formula": "Sr3P2S8", "space_group": "R-3c", "property": "refractive index and optical absorption", "method": {"name": "r²SCAN+rVV10 by independent particles, moved to HSE06's gap, without excitons, local fields, phonons or spin–orbit coupling", "program": "dft", "known_error": "In our tests on 54 crystals with direct gaps over 1.2 eV, it missed the refractive index measured below the gap by 3% on average, while Abbe numbers were about a quarter too high, and absorption near the edge was often only half the measured."}, "notes": ["The onsets share the error of HSE06's gap. In our tests on 150 semiconductors to which it gave 1 to 4 eV, HSE06 missed the measured gap by 0.3 eV on average, and was up to about 1 eV too narrow in ionic ones.", "Coordinates of k are in the reciprocal axes of the conventional cell.", "The remaining notes are on the crystal's structure and ground state.", "The gap in r²SCAN+rVV10 is typically 20 to 30% too narrow, by our tests."], "values": {"refractive_index_at_long_wavelengths": 2.09, "electronic_permittivity": 4.35, "refractive_index_at_589_nm": 2.15, "refractive_index_at_589_nm_by_polarisation": {"across c": 2.16, "along c": 2.14}, "birefringence_at_long_wavelengths": 0.006, "birefringence_at_589_nm": 0.013, "abbe_number": 23, "onset_of_direct_absorption_at_1_per_μm_eV": 4.05, "onset_above_band_gap_eV": 0.15, "onset_of_direct_absorption_at_10_per_μm_eV": 4.58, "direct_absorption_at_589_nm_per_μm": 0, "efficiency_of_an_ideal_solar_cell_0.5_μm_thick_by_direct_absorption_percent": 0.0}, "structure": {"cell": {"a": 9.213, "c": 27.458}, "sites": [["Sr", "18e", 0.3184, 0, 0.25], ["P", "12c", 0, 0, 0.1588], ["S", "12c", 0, 0, 0.0833], ["S", "36f", 0.0357, 0.2253, 0.683]], "relaxed_in": "r²SCAN+rVV10", "starting_structure": "a guess, made by putting other elements into another crystal's structure, and relaxing or resizing it with learned potentials"}, "ground_state": {"method": "r²SCAN+rVV10", "program": "dft", "energy_above_hull_meV_per_atom": 0, "magnetic_order": "none"}, "notes_on_the_results": {"notes": ["Every transition is moved up by 0.76 eV, which makes the least direct gap 3.91 eV, as in HSE06. That is also its band gap, to within 0.02 eV.", "The transition across r²SCAN+rVV10's least direct gap, at a point near k = (0.44, 0, 0.11), is weak: its Kane energy 2|p|²/m is 0.07 eV, as a mean over polarisations (0.10 across c and 0.00 along c). The first transition at that point whose mean Kane energy is 1 eV or more lies 1.15 eV higher.", "Some polarisation reaches 1 per μm at 3.96 eV, and at 4.17 eV all of them do, a spread of 0.21 eV. By axis, it is first reached at 3.96 eV across c and 4.17 eV along c.", "Up to 11 eV, the mean ε₂, smoothed, has peaks of 8.5 at 8.4 eV and 5.5 at 9.9 eV.", "The remaining notes are on the crystal's structure and ground state.", "An estimate puts this formula's other structure higher. It rests on a stored DFT result in the DFT code's r²SCAN, shifted by a fit to the scale of the DFT code's r²SCAN+rVV10. Only the shift depends on a structure that a learned potential relaxed."]}, "run_times": {"this_property": ["HSE06 single point with band energies (26 atoms, 2×2×2 k-mesh, bands at 3 k-points): 21 s on 16 vCPUs (AMD EPYC).", "r²SCAN+rVV10 single point with independent-particle optics, 2 runs (26 atoms, 25 k-points): 59 s (1 k-point for the optics, 83 empty bands) and 17 min (151 empty bands) on 4 vCPUs (AMD EPYC).", "Together these used 78 vCPU-minutes."]}}